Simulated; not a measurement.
{"formula": "Nb5Ge3B", "space_group": "P6_3/mcm", "property": "phonon-limited electrical resistivity", "method": {"name": "Harmonic phonons and their coupling to the electrons by linear response in r²SCAN, without spin–orbit coupling, and then the Boltzmann equation, whose result our own script scales to the converged plasma energy", "program": "dft", "known_error": "In our tests it gave 0.35 to 1.6 times the measured resistivities of 37 compounds, and typically 0.85 times."}, "notes": ["The mesh of phonons stands for a supercell 15 Å wide. The electrons' smearing of 0.4 eV, with which the phonons were calculated, can hide a weak charge-density wave. For the sums over the Fermi surface, the phonons and their coupling were interpolated onto a much denser mesh.", "The resistivity that is given without an axis is the inverse of the conductivity's mean over directions, the mean free path is a mean too, and the plasma energy a root mean square.", "In our tests on 20 superconductors, λ in r²SCAN was typically 1.5 times the value inferred from experiment."], "caution": "Some of these results are doubtful; see the notes after them.", "values": {"resistivity_300K_microohm_cm": 46, "resistivity_by_axis_300K_microohm_cm": {"a": 51, "c": 37}, "resistivity_rise_300K_percent_per_K": 0.39, "resistivity_77K_microohm_cm": 5.6, "resistivity_of_8nm_wire_along_best_of_three_axes_300K_microohm_cm": 53, "current_weighted_mean_free_path_300K_nm": 3.9, "drude_lifetime_300K_fs": 8.5, "electronic_thermal_conductivity_by_wiedemann_franz_300K_W_per_m_K": 16, "plasma_energy_eV": 3.6, "plasma_energy_by_axis_eV": {"a": 3.3, "c": 4.0}, "root_mean_square_fermi_speed_1e6_m_per_s": 0.38, "states_of_both_spins_at_fermi_level_per_eV_per_atom": 0.51, "electron_phonon_coupling_lambda": 0.54, "transport_electron_phonon_coupling": 0.55, "phonon_energy_below_which_half_of_the_transport_coupling_lies_meV": 20, "phonon_energy_below_which_half_of_the_resistivity_at_77K_lies_meV": 18}, "structure": {"cell": {"a": 7.743, "c": 5.325}, "sites": [["Nb", "4d", "1/3", "2/3", 0], ["Nb", "6g", 0.2442, 0, 0.25], ["Ge", "6g", 0.5993, 0, 0.25], ["B", "2b", 0, 0, 0]], "relaxed_in": "r²SCAN", "starting_structure": "a calculated one from the Materials Project"}, "ground_state": {"method": "r²SCAN", "program": "dft", "energy_above_hull_meV_per_atom": 0, "magnetic_order": "none"}, "notes_on_the_results": {"notes": ["The density of states is averaged over much less than 0.1 eV, and a mean over that range differs from it.", "In μΩ cm, the resistivity is 1207 times the transport coupling, λ_tr, over the square of the plasma energy in eV, times 0.91 for how fully 300 K excites the phonons, and times 0.94 for the rest: the current favours the states that scatter least, and the bands change within kT of the Fermi level. The rise with temperature and the value at 77 K are by Ziman's formula, which at 77 K lay 10 to 80% above the full Boltzmann equation in our tests.", "The wire is a square one along c, the best of three directions at right angles, whose walls scatter every electron diffusely. Wires in other directions may differ: in our two tests on cubic metals, they gave up to 7% more in NiAl, and about twice as much in ReO₃.", "The mean free path isn't scaled to the converged plasma energy, and its convergence with the mesh for the Fermi surface wasn't checked. With an eighth of the points on the mesh for the Fermi surface, the resistivity comes out 17% lower, and changes by up to 17% along single directions, and the wire's differs by 13%. The density of states on the mesh for the Fermi surface is 5% above the converged one, so λ is probably about as much too high. The figure that is given for the states at the Fermi level is the converged one, and not the mesh's. The phonons' own mesh wasn't refined. At q = (0, 0, 0.5) and q = (0.5, 0, 0.5) in the reciprocal axes of the cell that is given, where a distortion would double the primitive cell, the phonons are merely interpolated, so an instability there could be missed."]}, "run_times": {"this_property": ["r²SCAN single point, 2 runs (18 atoms): 9 s (45 k-points) and 34 s (490 k-points) on 4 vCPUs (Intel Xeon).", "r²SCAN relaxation (18 atoms, 175 k-points, 2 steps): 17 s on 4 vCPUs (Intel Xeon Platinum 8488C).", "r²SCAN DFPT electron–phonon coupling with its ground state, Boltzmann resistivity and Eliashberg equations (18 atoms, 96 k-points, 12-point q-mesh, 2,592-point fine k- and q-mesh): 98 min on 60 vCPUs (AMD EPYC).", "Together these used 98 vCPU-hours."]}}